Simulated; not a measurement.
{"formula": "CaYCuTeSe2", "space_group": "Cmcm", "property": "point defect", "of": {"defect": "F on Se's site"}, "method": {"name": "r²SCAN+rVV10 supercell at one k-point, searched from several starting structures in PBEsol, corrected for its size, and set against HSE06's band edges", "program": "VASP 6.6.1, with our DFT code for the band edges and the permittivity, and pydefect 0.10.1 for the correction"}, "notes": ["Charges from +1 to −1 were calculated, in a supercell of 60 atoms whose images lie 11.1 Å apart. There, at one mean-value k-point, away from Γ, VASP relaxed ten defect structures with PBEsol, and then, with r²SCAN+rVV10, the best at each charge that the defect held. A relaxation stops, often at its first step in the second functional, once it is predicted to gain under 4 meV more in the first or 8 meV in the second, and that gain is counted. One that runs out of steps may have up to 50 meV left. The size correction (after Kumagai and Oba) uses a static permittivity of 13.1 to 17.3 by axis.", "F₂ is taken as no richer than at 1000 K and 1 bar, and all else is at 0 K.", "Only the nearest neighbours are listed, so longer bonds may be left out.", "The remaining notes are on the crystal's structure and ground state.", "r²SCAN+rVV10 puts Cu's and Ag's filled d levels too high, so such a compound's gap is typically 0.6 to 1.1 eV too narrow, and can close."], "caution": "Some of these results are doubtful; see the notes after them.", "values": {"host_band_gap_eV": 1.47, "stable_charges": [1, 0], "transition_levels": [{"charges": "+1/0", "above_valence_band_eV": 1.42, "below_conduction_band_eV": 0.05, "kind": "shallow donor"}], "formation_energy_with_fermi_level_at_valence_band_top_eV": {"+1": 1.16, "0": 2.58, "-1": 4.07}, "formation_energy_with_fermi_level_in_mid_gap_eV": 1.9, "growth_for_these_energies": {"favours_the_defect": "most", "chemical_potentials_from_elements_at_0_K_eV": {"F": -4.74, "Se": -1.02}, "in_equilibrium_with": ["the phases into which the crystal would decompose, in its place", "elemental Cu", "solid CaTe from the Materials Project", "solid Cu₇Te₄ from OQMD", "solid CaY₂Se₄ (structure by analogy)", "solid YSeF (structure by analogy)"]}}, "structure": {"cell": {"a": 4.034, "b": 13.549, "c": 11.07}, "sites": [["Ca", "4c", 0, 0.2187, 0.25], ["Y", "4a", 0, 0, 0], ["Cu", "4c", 0, 0.5242, 0.25], ["Te", "4c", 0, 0.9013, 0.25], ["Se", "8f", 0, 0.3648, 0.5766]], "relaxed_in": "r²SCAN+rVV10", "starting_structure": "a calculated one from the Open Quantum Materials Database"}, "ground_state": {"method": "r²SCAN+rVV10", "program": "our DFT code", "energy_above_hull_meV_per_atom": 41, "magnetic_order": "none"}, "notes_on_the_results": {"notes": ["Aligned by the mean electrostatic potential, HSE06's valence-band top lies 0.36 eV below r²SCAN+rVV10's, and its conduction-band bottom 0.11 eV above r²SCAN+rVV10's, whose gap is 1.00 eV with the supercell's settings. These values leave out spin–orbit coupling, which narrows the ground state's gap by 0.07 eV. Unless it is said below, a deep level stays put while those edges move, so its depth changes by that edge's shift.", "The level (+1/0) is shallow: no deeper state of its electron was found by a search that began in PBEsol, and a hydrogen-like model with a calculated band mass of 0.77 free-electron masses binds it by roughly 0.045 eV. No negative state was found to be stable in the gap (though −1 misses by only 0.02 eV).", "At a charge of +1, it has 2 Y at 2.22 Å, where Se had 1 Cu at 2.44 Å, 2 Y at 2.85 Å and 2 Ca at 3.01 Å (of which 2 Ca are now 3.97 Å away and 1 Cu is now 3.23 Å away), and lies 0.9 Å off the site, and one Cu atom has moved 1.0 Å away from the defect's site.", "At a charge of −1 it or the atoms near it can rearrange, but the best such structure that was found misses being stable by 0.02 eV where it comes nearest: it has 2 Y at 2.27 Å, where Se had 1 Cu at 2.44 Å, 2 Y at 2.85 Å and 2 Ca at 3.01 Å (of which 2 Ca are now 4.19 Å away and 1 Cu is now 3.17 Å away), and lies 1.4 Å off the site.", "These energies put the crystal 41 meV per atom above its competing phases of other formulas, so it is taken as level with them, which narrows the chemical potentials' range or fixes them."], "on_the_method": {"known_error": "Twenty donors' levels were 0.15 eV from measured ones on average, but the seven deeper than 0.1 eV were 0.4 off and the worst 1.4; formation energies were 0.5 eV off for Schottky and Frenkel pairs, nearly all in halides, and a like calculation of neutral oxygen vacancies was 0.8 eV off."}}, "run_times": {"this_property": ["Our DFT code, r²SCAN single point, 2 runs (12 atoms): 12 s (40 k-points) and 36 s (144 k-points) on 4 vCPUs (AMD EPYC).", "Our DFT code, r²SCAN single point with band energies, 2 runs (12 atoms, 40 k-points): 16 s (bands at 4 k-points) and 27 s (bands at 52 k-points) on 4 vCPUs (AMD EPYC).", "Our DFT code, HSE06 single point with band energies (12 atoms, 81 k-points, bands at 1 k-point): 2.6 min on 16 vCPUs (AMD EPYC).", "Our DFT code, r²SCAN single point with band energies (12 atoms, 96 k-points, bands at 4 k-points): 21 s on 4 vCPUs (Intel Xeon).", "Our DFT code, r²SCAN DFPT Γ-point phonons, permittivity and Born charges with their ground state (12 atoms, 96 k-points, further k-points of its own for the field's response): 2.7 min on 16 vCPUs (Intel Xeon).", "pydefect, finite-size charge corrections, 9 runs: 2 s each on 4 vCPUs (AMD EPYC), summing to 18 s.", "Its runs, timed or not, include those on the perfect crystal, and any on an element, but not those behind its hull of competing phases."]}}